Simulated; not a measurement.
{"formula": "Mg6ZnGa2", "space_group": "Immm", "property": "orbital make-up of the electronic states", "method": {"name": "r²SCAN, with Löwdin's projections of the states", "program": "our DFT code", "known_error": "In our tests on 61 crystals, our DFT code and VASP agreed within 0.05 eV on a centre and 1 point on a share nine times in ten, but another choice of orbitals often changes a share by 10 to 60% of itself, and typically moves a centre by 0.1 eV, or by 0.3 for an early metal's d and 0.7 for a metal's p."}, "notes": ["Our DFT code projects the states on free atoms' orbitals, made orthogonal by Löwdin's method, and our own script averages over energy, so counts and shares are approximate.", "A shell's centre is the mean energy of the middle 80% of its filled states, over all its element's atoms, and its marks are the means around their 10% and 90% points. Its count includes its share of the bonds, so a formally empty shell has one too.", "In our tests against measurement (in arXiv:1505.05245 and arXiv:2007.11150), r²SCAN put the d states of Zn and Cd 1.6 to 3.2 eV too high.", "Energies are from the Fermi level, and states are counted down to −17 eV. A shell may have gaps between its marks, so its centre is a mean and needn't be a level. Weight in a distant band can pull a mark far out, and the centre too.", "Densities of states are of both spins, and are converged to about 5%, except beside narrow peaks and in dips. Those at the Fermi level are averaged over about 0.1 eV, so beside a steep edge they take in its tail."], "caution": "Some of these results are doubtful; see the notes after them.", "values": {"filled_shells": {"Zn 3d": {"electrons_per_atom": 10.0, "centre_eV": -7.44, "lower_mark_eV": -7.5, "upper_mark_eV": -7.4}, "Ga 4s": {"electrons_per_atom": 1.7, "centre_eV": -6.29, "lower_mark_eV": -7.7, "upper_mark_eV": -2.3}, "Ga 4p": {"electrons_per_atom": 3.8, "centre_eV": -1.9, "lower_mark_eV": -3.8, "upper_mark_eV": -0.4}}, "states_at_the_fermi_level_per_eV_per_atom": 0.44, "mean_states_per_eV_per_atom_in_ranges_from_the_fermi_level": {"−1.5 to 0 eV": 0.45, "−0.3 to 0 eV": 0.44, "0 to 0.3 eV": 0.42, "0 to 1.5 eV": 0.29}, "shares_at_the_fermi_level_percent": {"Ga 4p": 46, "Ga 4s": 2, "the rest": 52}, "states_at_the_fermi_level_per_eV_per_atom_of_its_element": {"Zn 3d": 0.002, "Ga 4s": 0.043, "Ga 4p": 0.91}}, "structure": {"cell": {"a": 4.55, "b": 6.447, "c": 13.664}, "sites": [["Mg", "4g", 0, 0.2499, 0], ["Mg", "8l", 0, 0.2498, 0.3338], ["Zn", "2b", 0, 0.5, 0.5], ["Ga", "4j", 0.5, 0, 0.3332]], "relaxed_in": "r²SCAN", "starting_structure": "a calculated one from the Alexandria database"}, "ground_state": {"method": "r²SCAN", "program": "our DFT code", "energy_above_hull_meV_per_atom": 87, "magnetic_order": "none"}, "notes_on_the_results": {"notes": ["Within 1.5 eV of the Fermi level the density of states, per eV and atom and averaged over about 0.1 eV, is highest (0.54) at −0.90 eV. Within 1.5 eV of the Fermi level it is lowest (0.16) at +1.25 eV.", "The rest of the states lies in shells that aren't named, such as most elements' outer s, or in no orbital, as between the atoms. At the Fermi level it is so large that the named shells are a poor description. Most metals' empty p shells aren't projected on, so their neighbours' counts and shares take in part of that weight."]}, "run_times": {"this_property": ["Our DFT code, r²SCAN single point with density of states (9 atoms, 8×8×8 k-mesh, 15×15×15 k-mesh for the density of states): 46 s on 16 vCPUs (Intel Xeon)."]}}